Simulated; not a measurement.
{"material": "amorphous SiO₂/largely crystalline HfO₂ with an oxide layer of 75% Gd and 25% Dy", "family": "dipole layers between amorphous silica and largely crystalline hafnia", "design": {"dopant": "Dy", "codopant": "Gd", "share": 75}, "added_cations_1e14_per_cm2": {"Dy": 1.81, "Gd": 5.44}, "method": "Learned potentials made this structure. NEP89 quenched the two films, and PET-MAD relaxed them, and then, with every mass set to 25 u, melted the middle of the stack at 5000 K, held it at 3200 K for 4.5 ps, cooled it to 1400 K in 9 ps and then to 100 K, and relaxed it. r²SCAN in VASP at 420 eV (PAW, Γ point, dipole correction) then relaxed it for up to 12 steps, towards 0.12 eV/Å. Atoms tagged 0 stayed where the potentials put them, and those tagged 2 moved as one body. A threshold shift is the vacuum step of a blank, which is the same stack with a layer of HfO₂, less this stack's. The learned potential is poor for open 4f shells, so it melted Y in place of Dy, and only the DFT relaxation tells the two apart. There Dy is trivalent, with its 4f electrons held in the core, so their levels are left out of the gap. The learned potential is poor for open 4f shells, so it melted Y in place of Gd, and only the DFT relaxation tells the two apart. There Gd is trivalent, with its 4f electrons held in the core, so their levels are left out of the gap. Our DFT code has no PAW file of Eu, Gd or Yb with 4f in the core, so VASP calculated these cells. The undoped ones are our DFT code's.", "check_against_measurements": "This method missed its check: for six elements, differences between mean shifts were 0.32 V off, where 0.25 was allowed and predicting no change gives 0.44. That supports a large change's direction, and not its size. The other quantities are unchecked. Measured with Dy alone, in other stacks: about −0.25 V from a 1 nm cap, of which an unknown share reached the interface (Van Elshocht et al., Journal of Vacuum Science and Technology B 27, 209, 2009). Measured with Gd alone, in other stacks: about −0.35 V from a cap of unknown dose, though +0.11 V without the gate's silicon overlayer (Caraveo-Frescas et al., Applied Physics Letters, 2012).", "limits": "There is no silicon channel, gate metal or fixed charge, and the layer was put at the interface by hand. The potentials have no explicit long-range electrostatics. PET-MAD's energies favour large dipoles more than r²SCAN's do, so it probably exaggerates differences between layers. The slab's free faces can set its gap. The melt's height is fixed by an assumed volume for each oxide, which the added thickness mostly repeats.", "note": "This is one small glass. Its step scatters from glass to glass by 0.6 to 1.2 V, depending on the layer, so only the mean of many is a prediction. A state's shares are of its weight inside VASP's PAW spheres, and another division would give other shares.", "caution": "Some of these results are doubtful; see the notes after them.", "zero_of_the_shifts": "The blank only adds HfO₂ to HfO₂, which should shift nothing, yet its vacuum step lies 0.26 ± 0.05 V from that of the stack with no layer, for an unknown cause. So the zero of these shifts is unsure by about that much, and those from the blank were mostly more negative than the measured ones.", "threshold_shift_of_all_cells_V": {"mean": -0.475, "standard_error": 0.069, "cells": 128, "mean_from_the_stack_with_no_layer": -0.21}, "r2SCAN": {"vacuum_step_hafnia_less_silica_eV": -0.098, "slab_gap_eV": 3.805, "highest_filled_state_shares": {"O": 0.93, "Si": 0.0, "Hf": 0.04, "Gd": 0.02, "Dy": 0.01}, "lowest_empty_state_shares": {"O": 0.21, "Si": 0.03, "Hf": 0.11, "Gd": 0.64, "Dy": 0.01}, "threshold_shift_V": -1.395, "largest_force_left_eV_per_angstrom": 0.11, "dopants": {"Dy": {"effective_coordination_number": 5.38, "oxygen_bond_angstrom": 2.241, "share_of_its_oxygens_on_Si": 0.17, "share_of_its_oxygens_on_Hf": 0.67}, "Gd": {"effective_coordination_number": 4.36, "oxygen_bond_angstrom": 2.21, "share_of_its_oxygens_on_Si": 0.39, "share_of_its_oxygens_on_Hf": 0.39}}, "Si_O_Si_bridges": 45, "oxygens_on_one_Si": 6, "O_O_bonds": 0}, "HSE06_on_that_structure": {"slab_gap_eV": 4.75}, "structure_from_the_learned_potentials": {"cell_angstrom": [10.5, 10.5, 29.0], "elements": "O Si Si O O Si Si O O Si O O Si O O O O O Si O O O O O O O O O Si O O Si O O O Si Si O O O Si O O O Si O O Si O O Si Si Si O Si O O O O Si O O Si Si Si O Si Si O O O O Hf Hf O Hf Hf O O O Hf Hf O O O O O O O O O O Hf O O O Hf Hf Hf O O O O O O Hf O Hf O O O O O O O O O Hf Hf Hf O O O Hf O O O Hf O O Hf Hf Hf O O Hf O O Hf O O Hf O Hf O O O Gd Gd O Dy Gd O Dy O O O O O Gd O Gd Gd O", "tags": "10001011111010010011000010101010111011110000100001011100011010100010011012111211221212221212222112122111222112121122222121111112121121222211112211111111111111111111", "positions_angstrom": [[10.299, 0.004, 10.053], [2.773, 7.508, 6.045], [5.548, 6.995, 6.85], [3.584, 1.217, 7.79], [2.621, 1.909, 10.131], [3.217, 6.475, 8.556], [10.397, 4.899, 10.5], [3.492, 10.486, 12.679], [4.062, 10.211, 10.052], [4.461, 9.84, 11.622], [8.185, 2.431, 9.395], [2.497, 7.604, 7.645], [3.13, 4.5, 13.481], [8.548, 8.969, 5.888], [0.393, 4.509, 6.624], [10.273, 8.801, 12.048], [6.854, 7.806, 7.361], [10.115, 5.268, 8.987], [3.872, 1.168, 9.378], [4.521, 8.195, 11.713], [9.142, 8.653, 8.458], [6.147, 5.694, 6.088], [2.276, 0.732, 5.658], [8.913, 0.657, 7.425], [1.244, 4.08, 10.693], [10.33, 0.14, 5.28], [0.387, 0.794, 12.73], [8.212, 4.478, 7.331], [10.073, 10.407, 11.7], [4.796, 1.503, 5.508], [9.033, 4.288, 11.146], [2.027, 4.667, 6.578], [3.063, 6.638, 10.14], [7.336, 2.517, 12.068], [5.203, 2.058, 9.724], [0.05, 9.358, 8.878], [5.318, 3.667, 9.504], [3.866, 5.829, 12.67], [5.993, 10.336, 11.877], [1.998, 7.594, 12.192], [6.69, 4.342, 6.788], [7.545, 0.778, 5.164], [4.416, 7.71, 5.893], [2.776, 3.269, 6.168], [7.334, 9.867, 11.063], [5.593, 3.934, 7.931], [2.401, 5.958, 5.61], [9.656, 5.201, 7.44], [9.346, 6.672, 6.829], [8.478, 0.112, 12.016], [8.824, 0.057, 5.893], [2.688, 3.355, 10.83], [0.7, 7.768, 11.252], [0.916, 8.255, 9.731], [1.202, 10.078, 5.985], [2.55, 5.073, 8.066], [4.798, 6.534, 8.21], [10.419, 6.343, 11.245], [3.912, 4.192, 10.119], [6.364, 1.635, 5.921], [6.578, 4.299, 10.314], [6.475, 1.238, 7.503], [7.778, 3.258, 10.767], [3.366, 1.736, 6.275], [7.773, 1.135, 8.487], [0.888, 9.844, 7.576], [3.428, 7.032, 11.658], [8.456, 7.984, 7.153], [6.737, 3.186, 5.676], [3.03, 3.27, 12.412], [7.376, 10.49, 9.567], [1.851, 8.677, 5.392], [4.578, 3.16, 19.696], [4.565, 2.221, 23.41], [2.639, 7.378, 19.612], [8.054, 3.142, 19.673], [1.101, 8.664, 19.771], [2.814, 1.073, 23.834], [7.486, 3.405, 14.944], [1.11, 4.84, 18.325], [2.812, 10.139, 22.307], [6.317, 10.137, 22.305], [2.492, 6.789, 16.62], [4.564, 3.474, 21.828], [6.203, 1.227, 15.759], [6.316, 8.764, 23.775], [9.815, 8.763, 23.786], [8.075, 8.726, 21.823], [6.272, 9.816, 20.022], [2.812, 6.325, 23.835], [6.786, 6.263, 13.725], [4.564, 0.75, 22.019], [9.812, 4.883, 22.311], [8.064, 6.002, 22.015], [6.315, 1.072, 23.833], [2.801, 2.129, 19.866], [8.055, 8.49, 19.631], [4.564, 7.472, 23.407], [2.95, 5.813, 18.379], [1.056, 8.726, 21.823], [8.067, 3.476, 21.826], [8.273, 9.781, 18.126], [6.285, 4.611, 20.147], [4.465, 1.941, 17.914], [1.063, 0.753, 22.018], [2.811, 4.885, 22.313], [4.563, 5.999, 22.02], [1.071, 3.294, 19.696], [8.019, 4.514, 18.159], [6.316, 3.514, 23.781], [9.839, 2.08, 20.035], [8.066, 0.753, 22.015], [9.83, 9.894, 20.201], [9.45, 6.468, 13.855], [1.063, 3.474, 21.831], [2.81, 8.765, 23.775], [6.314, 6.324, 23.834], [8.066, 2.22, 23.409], [6.314, 4.886, 22.31], [6.311, 5.898, 18.507], [4.565, 8.724, 21.823], [6.316, 7.342, 20.003], [2.833, 9.931, 20.165], [3.165, 8.767, 16.408], [4.602, 8.469, 15.236], [4.555, 4.494, 18.116], [9.777, 4.593, 20.156], [8.066, 7.472, 23.406], [2.751, 0.356, 16.203], [9.81, 3.512, 23.785], [9.833, 0.677, 18.571], [2.762, 0.766, 18.276], [1.061, 7.473, 23.408], [2.887, 4.638, 20.177], [9.811, 6.32, 23.836], [9.814, 10.134, 22.309], [9.814, 1.069, 23.836], [1.062, 6.0, 22.02], [4.606, 8.516, 19.694], [4.652, 7.093, 18.157], [6.312, 2.089, 19.731], [9.666, 5.772, 18.407], [2.814, 3.514, 23.786], [1.063, 2.219, 23.413], [10.029, 7.403, 19.56], [4.208, 4.201, 14.65], [6.197, 5.536, 16.383], [8.159, 5.401, 15.337], [8.164, 6.595, 12.202], [1.684, 8.759, 14.941], [5.03, 6.449, 14.794], [7.383, 1.565, 13.984], [1.736, 5.002, 14.003], [6.381, 0.566, 17.992], [4.257, 9.692, 18.03], [8.276, 1.842, 18.039], [7.548, 8.301, 11.092], [1.091, 9.785, 18.127], [0.985, 1.89, 18.097], [2.002, 0.193, 14.128], [7.976, 7.034, 18.163], [5.498, 3.274, 16.199], [0.82, 6.704, 14.94], [9.982, 5.949, 16.47]]}, "structure_after_r2SCAN": {"cell_angstrom": [10.5, 10.5, 29.0], "elements": "O Si Si O O Si Si O O Si O O Si O O O O O Si O O O O O O O O O Si O O Si O O O Si Si O O O Si O O O Si O O Si O O Si Si Si O Si O O O O Si O O Si Si Si O Si Si O O O O Hf Hf O Hf Hf O O O Hf Hf O O O O O O O O O O Hf O O O Hf Hf Hf O O O O O O Hf O Hf O O O O O O O O O Hf Hf Hf O O O Hf O O O Hf O O Hf Hf Hf O O Hf O O Hf O O Hf O Hf O O O Gd Gd O Dy Gd O Dy O O O O O Gd O Gd Gd O", "tags": "10001011111010010011000010101010111011110000100001011100011010100010011012111211221212221212222112122111222112121122222121111112121121222211112211111111111111111111", "positions_angstrom": [[10.284, 0.034, 10.01], [2.773, 7.508, 6.045], [5.548, 6.995, 6.85], [3.584, 1.217, 7.79], [2.643, 1.911, 10.119], [3.217, 6.475, 8.556], [10.425, 4.913, 10.5], [3.415, 10.507, 12.512], [4.078, 10.176, 9.961], [4.437, 9.814, 11.545], [8.212, 2.432, 9.364], [2.497, 7.604, 7.645], [3.047, 4.531, 13.454], [8.548, 8.969, 5.888], [0.393, 4.509, 6.624], [10.349, 8.904, 12.053], [6.854, 7.806, 7.361], [10.115, 5.268, 8.987], [3.892, 1.161, 9.368], [4.488, 8.177, 11.663], [9.142, 8.653, 8.458], [6.147, 5.694, 6.088], [2.276, 0.732, 5.658], [8.913, 0.657, 7.425], [1.283, 4.105, 10.663], [10.33, 0.14, 5.28], [0.244, 0.978, 12.652], [8.212, 4.478, 7.331], [10.038, 10.47, 11.654], [4.796, 1.503, 5.508], [9.084, 4.236, 11.13], [2.027, 4.667, 6.578], [3.025, 6.617, 10.129], [7.32, 2.492, 12.019], [5.224, 2.052, 9.715], [0.05, 9.358, 8.878], [5.341, 3.662, 9.511], [3.822, 5.812, 12.624], [5.964, 10.287, 11.808], [1.97, 7.572, 12.198], [6.69, 4.342, 6.788], [7.545, 0.778, 5.164], [4.416, 7.71, 5.893], [2.776, 3.269, 6.168], [7.31, 9.829, 11.017], [5.593, 3.934, 7.931], [2.401, 5.958, 5.61], [9.656, 5.201, 7.44], [9.346, 6.672, 6.829], [8.44, 0.076, 11.96], [8.824, 0.057, 5.893], [2.705, 3.351, 10.829], [0.675, 7.797, 11.254], [0.922, 8.272, 9.732], [1.202, 10.078, 5.985], [2.55, 5.073, 8.066], [4.798, 6.534, 8.21], [10.415, 6.366, 11.21], [3.945, 4.189, 10.141], [6.364, 1.635, 5.921], [6.625, 4.303, 10.287], [6.475, 1.238, 7.503], [7.815, 3.237, 10.746], [3.366, 1.736, 6.275], [7.773, 1.135, 8.487], [0.888, 9.844, 7.576], [3.393, 7.024, 11.638], [8.456, 7.984, 7.153], [6.737, 3.186, 5.676], [3.0, 3.25, 12.424], [7.368, 10.485, 9.536], [1.851, 8.677, 5.392], [4.59, 3.32, 19.487], [4.591, 2.389, 23.156], [2.629, 7.556, 19.319], [8.092, 3.319, 19.437], [1.12, 8.842, 19.538], [2.84, 1.24, 23.58], [7.536, 3.49, 14.831], [1.134, 5.01, 18.091], [2.838, 10.306, 22.052], [6.343, 10.305, 22.051], [2.61, 6.932, 16.327], [4.591, 3.642, 21.574], [6.231, 1.276, 15.607], [6.343, 8.932, 23.521], [9.841, 8.931, 23.532], [8.102, 8.894, 21.569], [6.289, 9.975, 19.778], [2.839, 6.493, 23.581], [6.662, 6.288, 13.639], [4.591, 0.917, 21.765], [9.838, 5.051, 22.057], [8.09, 6.17, 21.761], [6.342, 1.24, 23.579], [2.812, 2.307, 19.651], [8.091, 8.652, 19.398], [4.59, 7.639, 23.152], [2.973, 5.967, 18.14], [1.083, 8.893, 21.569], [8.093, 3.644, 21.572], [8.322, 9.938, 17.901], [6.328, 4.772, 19.913], [4.495, 2.057, 17.757], [1.09, 0.921, 21.763], [2.837, 5.053, 22.059], [4.589, 6.167, 21.766], [1.097, 3.466, 19.463], [8.079, 4.688, 17.909], [6.342, 3.681, 23.527], [9.865, 2.259, 19.8], [8.093, 0.92, 21.76], [9.862, 10.072, 19.959], [9.357, 6.551, 13.668], [1.09, 3.642, 21.576], [2.836, 8.933, 23.52], [6.34, 6.492, 23.579], [8.093, 2.387, 23.154], [6.34, 5.054, 22.056], [6.345, 6.061, 18.321], [4.592, 8.892, 21.569], [6.354, 7.524, 19.778], [2.844, 10.099, 19.922], [3.158, 8.965, 16.187], [4.578, 8.615, 15.012], [4.557, 4.631, 17.916], [9.807, 4.762, 19.918], [8.092, 7.639, 23.152], [2.802, 0.563, 16.031], [9.836, 3.679, 23.53], [9.864, 0.857, 18.353], [2.787, 0.922, 18.097], [1.087, 7.64, 23.153], [2.909, 4.815, 19.932], [9.837, 6.488, 23.581], [9.841, 10.301, 22.054], [9.84, 1.236, 23.582], [1.088, 6.168, 21.765], [4.628, 8.664, 19.466], [4.682, 7.214, 17.985], [6.353, 2.277, 19.5], [9.708, 5.957, 18.214], [2.84, 3.682, 23.532], [1.09, 2.386, 23.158], [10.052, 7.59, 19.331], [4.098, 4.279, 14.643], [6.173, 5.666, 16.25], [8.156, 5.523, 15.266], [7.995, 6.458, 12.049], [1.652, 9.015, 14.786], [4.929, 6.553, 14.753], [7.578, 1.576, 13.979], [1.625, 5.045, 13.874], [6.416, 0.71, 17.84], [4.259, 9.823, 17.812], [8.308, 2.006, 17.811], [7.548, 8.267, 10.991], [1.11, 9.959, 17.893], [1.016, 2.058, 17.885], [1.991, 0.479, 13.986], [8.001, 7.189, 17.952], [5.521, 3.355, 16.056], [0.792, 6.915, 14.694], [10.038, 6.202, 16.296]]}, "notes_on_the_results": {"known_limit": "Where our DFT code holds a lanthanide's 4f shell in the core, it uses pslibrary's PAW files with an added f projector. That projector was set by agreement with VASP, so a repeat in VASP isn't wholly independent. "}, "run_times": ["melt and quench of 2 cells with the learned potential PET-MAD, 64 runs (164 atoms): 1,963 to 4,196 s each on 4 vCPUs (AMD EPYC, Intel Xeon).", "r²SCAN relaxation in VASP, 128 runs (164 atoms): 984 to 3,728 s each on 16 vCPUs (AMD EPYC, Intel Xeon).", "HSE06 single point in VASP, 4 runs (164 atoms): 1,331 to 1,927 s each on 16 vCPUs (AMD EPYC, Intel Xeon)."]}